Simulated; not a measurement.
{"material": "amorphous Si₀.₈Nb₀.₂O₁.₈N₀.₂ on GaN", "family": "amorphous insulators on GaN and silicon carbide", "design": {"channel": "GaN", "host": "Si", "guest": "Nb", "share": 0.2, "nitrogen": 0.1}, "what": "band alignment of amorphous Si₀.₈Nb₀.₂O₁.₈N₀.₂ on GaN(0001)", "method": "The line-up is the mean of 10 stacks in r²SCAN, and the insulator's edges are the median of 6 vibrating cells in dielectric-dependent PBE0. All were quenched with the learned potential PET-MAD. The channel's edges are HSE06's, with spin–orbit coupling. The code is our DFT code, but for the channel's lattice and spin–orbit shift and the permittivity, which are VASP's. The interfaces are abrupt, with no interlayer. A stack has a gap if r²SCAN gives it over 0.3 eV at its one k-point. The others are averaged in, and the barriers are unsound if they are the majority. The optical permittivity is from r²SCAN in VASP.", "check_against_measurements": {"summary": "Barriers for holes were compared with 18 photoemission values from three groups, mostly of simple oxides on GaN. A change of insulator within one group's values was 0.63 eV off, against 1.03 eV for predicting no change, but among the metal oxides alone it was hardly better than predicting no change. Barriers for electrons failed the same check (1.6 eV off, no better than no change), and oxynitrides, the interface's own dipole and the other properties are unchecked.", "properties": {"barrier for holes": {"bar": "missed, with an error in a change of 0.63 eV, where 0.5 was allowed and predicting no change gives 1.03", "least_change_taken_as_resolved": "0.65 eV"}}, "failed": {"barrier for electrons": "an error in a change of 1.63 eV, against a bar of 0.50 and 1.60 for predicting no change"}}, "known_limit": "Against 12 measured cases on GaN and SiC, ten of this method's conduction edges were within about 0.8 eV, as often high as low. MgO's was about 3 eV too low, and that of an oxide of Al and Ti 1.5 eV too high. So a change in the barrier for electrons between insulators was no better than predicting none.", "caveats": ["By our own rule, a cell is partly crystallised if its cations' strongest Bragg peak is over half a perfect crystal's. Glassy ones have 0.15 to 0.4 of it, and some lie between.", "The hybrid's gaps of these glasses can miss those of real films by about 2 eV either way. Silica's is 9.9 eV against a measured 8.9 (Afanas'ev and Stesmans, 2000), and MgO's barriers on GaN are 2.3 eV for holes and 0.1 for electrons, against a measured 1.2 and 2.8 (Supardan and colleagues, 2019)."], "against_photoemission": "This very pair wasn't compared. In the check's SiO₂ on GaN, the barrier for holes is within 0.1 eV of the median of 2 series of measurements (whose values span 1.2 eV). Nitrogen moves the valence edge, and this design may miss by another amount.", "percent_of_stacks_with_a_gap": 60.0, "channel_gap_ev": 3.154, "values": {"electron_barrier_ev": 2.034, "hole_barrier_ev": 1.197, "insulator_gap_ev": 6.385, "density_g_cm3": 2.667, "optical_permittivity": 2.67}, "standard_errors_of_sampling": {"electron_barrier_ev": 0.226, "hole_barrier_ev": 0.315, "insulator_gap_ev": 0.348, "density_g_cm3": 0.053, "optical_permittivity": 0.026}, "partly_crystallised_but_counted_with_the_rest": {"stacks": "0 of 10", "cells_of_the_glass": "0 of 6"}, "definitions": "The barrier for holes is the channel's valence edge less the insulator's, and that for electrons is the insulator's conduction edge less the channel's. By our own rule, the glass's valence edge passes over one filled level for every 20 anions, which in oxides usually puts it 0.2 to 0.7 eV under the highest, and with nitrogen can put it further. Its conduction edge passes over up to as many empty levels that are spread over fewer than ten atoms.", "run_times": ["r²SCAN and HSE06 on the channel's crystal in our DFT code (4 atoms): 11 s on 16 vCPUs (Intel Xeon).", "melt, quench and vibrations of the glass with PET-MAD, 6 runs (120 atoms): 1,281 to 1,448 s each on 4 vCPUs (Intel Xeon).", "r²SCAN relaxation of the glass in our DFT code, 6 runs (120 atoms): 197 to 695 s each on 16 vCPUs (AMD EPYC, Intel Xeon).", "levels of the glass in our DFT code, once with HSE06 and twice with dielectric-dependent PBE0, 6 runs (120 atoms): 261 to 996 s each on 16 vCPUs (AMD EPYC, Intel Xeon).", "melt and quench of the insulator on the channel with PET-MAD, 10 runs (296 atoms): 932 to 1,786 s each on 16 vCPUs (AMD EPYC, Intel Xeon).", "r²SCAN relaxation of the stack in our DFT code, 10 runs (386 atoms): 459 to 1,444 s each on 16 vCPUs (AMD EPYC, Intel Xeon)."]}